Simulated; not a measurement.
{"formula": "Fe5O2F8", "space_group": "P2_1/c", "property": "refractive index and optical absorption", "method": {"name": "r²SCAN+U by independent particles, moved to HSE06's gap, without excitons, local fields, phonons or spin–orbit coupling", "program": "dft", "known_error": "We have no test on magnets, and in our tests on 54 other crystals with direct gaps over 1.2 eV, it missed the refractive index measured below the gap by 3% on average."}, "notes": ["In a magnet one shift for all transitions is crude, and those within an ion's own shell, which colour many such crystals, are missing.", "The onsets share the error of HSE06's gap. In our tests on 44 magnetic insulators of 3d metals, HSE06 missed the measured gap, mostly an edge of absorption, by 0.7 eV on average, and was usually too wide.", "The remaining notes are on the crystal's structure and ground state.", "In our tests on five chlorides and bromides, the gap in r²SCAN with a U was up to 1.5 eV too narrow. We have tested no fluoride, whose gap may be several eV too narrow.", "r²SCAN+U can choose the wrong magnetic order, or give one to a crystal that really has none."], "structure": {"cell": {"a": 7.841, "b": 4.675, "c": 10.768, "beta": 116.95}, "sites": [["Fe", "2a", 0, 0, 0], ["Fe", "4e", 0.1992, 0.0344, 0.7812], ["Fe", "4e", 0.3749, 0.0163, 0.5886], ["O", "4e", 0.1752, 0.2049, 0.6207], ["F", "4e", 0.0043, 0.7262, 0.683], ["F", "4e", 0.2256, 0.6741, 0.4565], ["F", "4e", 0.391, 0.1974, 0.4133], ["F", "4e", 0.4048, 0.7062, 0.278]], "relaxed_in": "r²SCAN+U (U = 2.5 eV on Fe)", "starting_structure": "a calculated one from the Alexandria database"}, "values": {"refractive_index_at_long_wavelengths": 1.76, "electronic_permittivity": 3.09, "refractive_index_at_589_nm": 1.83, "refractive_index_at_589_nm_by_polarisation": {"nearly perpendicular to the bc plane": 1.73, "along b": 1.77, "at 4° from c": 1.99}, "birefringence_at_long_wavelengths": 0.184, "birefringence_at_589_nm": 0.262, "abbe_number": null, "onset_of_direct_absorption_at_1_per_μm_eV": 2.97, "onset_above_band_gap_eV": 1.3, "onset_of_direct_absorption_at_10_per_μm_eV": 3.19, "direct_absorption_at_589_nm_per_μm": 0, "efficiency_of_an_ideal_solar_cell_0.5_μm_thick_by_direct_absorption_percent": 2.5}, "ground_state": {"method": "r²SCAN+U", "program": "dft", "energy_above_hull_meV_per_atom": 47, "magnetic_order": "ferrimagnetic"}, "notes_on_the_results": {"notes": ["Every transition is moved up by 0.90 eV, which makes the least direct gap 2.78 eV, as in HSE06. The band gap in HSE06 is 1.67 eV, and without a phonon or the flip of a spin nothing is absorbed between the two.", "The transition across r²SCAN+U's least direct gap, at Γ, is weak: its Kane energy 2|p|²/m is 0.01 eV, as a mean over polarisations. No transition at that point up to 3.0 eV higher has a mean Kane energy of 1 eV.", "Some polarisation reaches 1 per μm at 2.95 eV, and at 3.13 eV all of them do, a spread of 0.19 eV. The first polarisation lies at 4° from c and the last nearly perpendicular to the bc plane, 82° apart.", "Up to 10 eV, the mean ε₂, smoothed by 0.1 eV, has 6 peaks, of which the lowest in energy and the most prominent are 1.9 at 3.3 eV, 2.1 at 3.9 eV, 1.2 at 5.3 eV and 1.9 at 6.9 eV.", "The mean index rises by 0.0817 from 656 to 486 nm, for an Abbe number of 10.2, which doesn't count, since with the flip of a spin the crystal could absorb some of that light across its band gap.", "Sunlight (AM1.5G) offers 23.3 mA/cm² above the band gap of 1.67 eV, of which a film 500 nm thick on a mirror, with no reflection at its front, absorbs 2.1 by direct transitions. With only the radiative loss of a perfect absorber with that gap, a film's efficiency would be 2.5%."]}, "run_times": {"this_property": ["HSE06 single point with band energies (30 atoms, 30 k-points, bands at 8 k-points, spin-polarised): 3.5 min on 16 vCPUs (Intel Xeon).", "r²SCAN+U single point with independent-particle optics (30 atoms, 120 k-points, 60-point k-mesh for the optics, 281 bands, k·p interpolation between the k-points, spin-polarised): 2.2 min on 16 vCPUs (Intel Xeon).", "r²SCAN+U single point with independent-particle optics (30 atoms, 120 k-points, 1 k-point for the optics, 91 empty bands, spin-polarised): 3.6 min on 16 vCPUs (Intel Xeon).", "Together these used 2.5 vCPU-hours."]}}